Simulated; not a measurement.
{"formula": "ZrTa3C4", "space_group": "I4/mmm", "property": "surface energy and work function", "of": {"face": "(1 0 0)", "termination": "ZrTa3C4, with ZrTa3C4 at 2.26 Å beneath it as cut"}, "method": {"name": "r²SCAN on a slab", "program": "dft", "known_error": "In our r²SCAN tests, work functions were 0.2 eV too low on average and up to 0.7 (37 faces of 16 crystals), and five elements' mean surface energies within 21% of measurement; compounds' are untested."}, "notes": ["The surface stress is rough: in our test on one face of a metal, it went from 0.8 to 1.9 N/m with the mesh and the thickness.", "The cut breaks 19.6 Ta–Ta (3.19 Å), 19.6 Zr–Ta (3.19 Å), 14.7 Ta–C (2.26 Å) and 4.9 Zr–C (2.26 Å) bonds per nm², for the two new faces together.", "The slab is bare and stoichiometric. A learned potential (PET-OMat) chose its cut and starting positions, from which r²SCAN relaxed it. A reconstruction may have been missed, and no other thickness was tried.", "The values leave out spin–orbit coupling."], "caution": "Some of these results are doubtful; see the notes after them.", "structure": {"cell": {"a": 4.518, "c": 9.025}, "sites": [["Zr", "2a", 0, 0, 0], ["Ta", "2b", 0, 0, 0.5], ["Ta", "4d", 0, 0.5, 0.25], ["C", "4c", 0, 0.5, 0], ["C", "4e", 0, 0, 0.2532]], "relaxed_in": "r²SCAN", "starting_structure": "a calculated one, made by putting other elements into a structure from the Materials Project or the Crystallography Open Database and relaxing it with the learned potential PET-OMat", "slab": {"atoms": 40, "thickness_A": 11.3, "surface_cell": {"a": 4.52, "b": 9.03, "gamma": 90.0}}}, "values": {"surface_energy_J_per_m2": 1.7, "work_function_eV": 3.32, "tensile_surface_stress_averaged_over_directions_N_per_m": 3.9, "outer_atoms_move_out_from_slab_middle_A": {"C": 0.02, "Ta": -0.17, "Zr": 0.04}}, "ground_state": {"method": "r²SCAN", "program": "dft", "energy_above_hull_meV_per_atom": 17, "magnetic_order": "none"}, "notes_on_the_results": {"notes": ["The final run, on a finer mesh than the relaxation's, leaves forces of up to 0.10 eV/Å, so the moves are rough."]}, "run_times": {"this_property": ["The learned potential PET-OMat, first guess at the structure, which DFT may not use (8 atoms): 8 s on 4 vCPUs (Intel Xeon).", "The learned potential PET-OMat, screening and relaxations of candidate slabs, 3 runs (at most 112 atoms): from 24 s (1 face) to 84 s (12 faces) on 16 vCPUs, summing to 2.5 min.", "r²SCAN relaxation in a fixed cell (40 atoms, 32 k-points, cell with vacuum, 7 steps): 2.2 min on 4 vCPUs (Intel Xeon 6975P-C).", "r²SCAN single point, 3 runs: from 31 s (8 atoms, 2,160 k-points) to 2.5 min (40 atoms, 72 k-points, cell with vacuum) on 4 vCPUs, summing to 4.3 min.", "r²SCAN relaxation in a fixed cell, 2 runs (24 atoms, 64 k-points, cell with vacuum): 18 s (5 steps) and 30 s (7 steps) on 16 vCPUs (AMD EPYC).", "r²SCAN single point, 2 runs (24 atoms, 144 k-points, cell with vacuum): 15 to 27 s each on 16 vCPUs (AMD EPYC).", "r²SCAN single point (8 atoms, 2,448 k-points): 42 s on 4 vCPUs (AMD EPYC).", "Together these used 94 vCPU-minutes.", "These runs were for 3 cuts of its faces together."]}}